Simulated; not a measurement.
{"formula": "Mn3Pd3Au2", "space_group": "Pmmm", "property": "relaxed structure and formation energy", "method": {"name": "r²SCAN", "program": "our DFT code", "known_error": "On magnetic metals in our tests, it missed measured formation enthalpies by 0.08 eV per atom and volumes by 2% on average. Its competing phases and elements may have used any of our builds. Put on one zero, their energies agreed within 0.13 meV per atom in nine of ten, but about one magnetic run in fifty ended in another state."}, "notes": ["A learned potential took the relaxation's first steps, and DFT finished it. No distortion of lower symmetry was looked for, except any that an order of spins or orbitals brings, so the crystal may be unstable against one.", "The values with spin–orbit coupling rest on a further run, with no atom moved and the spins started along c. All the others leave it out. In our tests on six compounds, our DFT code and VASP differed by 0.01 eV per atom on average in the coupling's effect on the formation energy.", "The hull is built from a list of measured and predicted phases of these elements, in the same method. Most of those were relaxed by a learned potential and then loosely by DFT, which in a few left the potential's cell as it was.", "In our tests the cohesive energies of 22 transition metals missed by 0.4 eV per atom on average, and a compound carries its elements' errors in proportion.", "The states at the Fermi level are averaged over about 0.1 eV.", "A label such as Mn1 counts that element's sites, in the structure's order.", "The formation energy is relative to antiferromagnetic δ-Mn (lower in r²SCAN than its usual form), fcc Pd (ferromagnetic in r²SCAN, unlike the real metal; the moments lower that metal by about 10 meV per Pd atom) and fcc Au.", "Our list of phases has no other structure of this formula, so none was compared.", "r²SCAN can give a metal moments that are too large, or that the real one lacks, and can choose the wrong order.", "r²SCAN's large moments on Mn made several metals' volumes over 5% too large in our tests."], "values": {"formation_energy_eV_per_atom": -0.43, "energy_above_hull_meV_per_atom": 21, "cohesive_energy_eV_per_atom": 4.03, "band_gap_eV": 0.0, "states_at_fermi_level_per_eV_per_atom": 0.21, "unenhanced_sommerfeld_coefficient_mJ_per_K2_per_mol_of_atoms": 0.49, "density_g_per_cm3": 11.77, "volume_Å3_per_atom": 15.49, "magnetic_order": "ferrimagnetic", "kind_of_order_is_decided_in_this_method": true, "net_moment_μB_per_formula_unit": 4.96, "formation_energy_with_spin_orbit_eV_per_atom": -0.44, "band_gap_with_spin_orbit_eV": 0.0, "states_at_fermi_level_with_spin_orbit_per_eV_per_atom": 0.21, "dimensions_of_bonding": 3, "is_polar": false, "nearest_neighbours_Å": {"Mn–Pd": 2.7, "Mn–Au": 2.74, "Pd–Au": 2.78}, "neighbours": {"Mn1": "4 Au at 2.74 Å, 4 Pd at 2.81 Å and 4 Mn at 2.89 Å [cuboctahedron]", "Mn2": "6 Pd (2 at 2.70, 2 at 2.76 and 2 at 2.83 Å), 4 Au at 2.82 Å and 2 Mn at 2.89 Å [cuboctahedron]", "Pd1": "4 Mn at 2.76 Å, 4 Au at 2.78 Å and 4 Pd at 2.81 Å [cuboctahedron]", "Pd2": "4 Au at 2.80 Å and 8 Mn (4 at 2.81 and 4 at 2.83 Å) [cuboctahedron]", "Pd3": "4 Mn at 2.70 Å, 4 Pd at 2.81 Å and 4 Au at 2.84 Å [cuboctahedron]", "Au": "6 Mn (2 at 2.74 and 4 at 2.82 Å) and 6 Pd (2 at 2.78, 2 at 2.80 and 2 at 2.84 Å) [cuboctahedron]"}, "shortest_distances_of_other_pairs_Å": {"Au–Au": 3.86}, "lowest_mixture_of_other_formulas": [{"formula": "Mn11Pd12Au", "space_group": "Pmmm", "share_of_atoms": 0.529, "formation_energy_eV_per_atom": -0.532, "structure_is_from": "our own calculations"}, {"formula": "Mn2Pd3Au3", "space_group": "Cmmm", "share_of_atoms": 0.294, "formation_energy_eV_per_atom": -0.396, "structure_is_from": "our own calculations"}, {"formula": "MnAu2", "space_group": "I4/mmm", "share_of_atoms": 0.176, "formation_energy_eV_per_atom": -0.299, "structure_is_from": "the Materials Project"}], "energy_above_that_mixture_meV_per_atom": 21}, "structure": {"cell": {"a": 3.892, "b": 4.065, "c": 7.831}, "sites": [["Mn", "1a", 0, 0, 0], ["Mn", "2r", 0, 0.5, 0.2617], ["Pd", "1c", 0, 0, 0.5], ["Pd", "1f", 0.5, 0.5, 0], ["Pd", "1h", 0.5, 0.5, 0.5], ["Au", "2s", 0.5, 0, 0.2465]], "relaxed_in": "r²SCAN", "before_relaxation": {"source": "a calculated one from the Alexandria database", "space_group": "Pmmm", "cell": {"a": 3.876, "b": 4.074, "c": 8.01}, "sites": [["Mn", "1a", 0, 0, 0], ["Mn", "2r", 0, 0.5, 0.264], ["Pd", "1c", 0, 0, 0.5], ["Pd", "1f", 0.5, 0.5, 0], ["Pd", "1h", 0.5, 0.5, 0.5], ["Au", "2s", 0.5, 0, 0.2463]]}}, "notes_on_the_results": {"notes": ["Its electrons could fill whole bands, but these overlap the next by at least 1.75 eV."]}, "run_times": {"relaxation_and_ground_state": ["The learned potential PET-OMat, first guess at the structure, which DFT may not use (8 atoms): 7 s on 4 vCPUs (Intel Xeon).", "Our DFT code, r²SCAN single point, 7 runs (8 atoms, spin-polarised): from 13 s (64 k-points) to 48 s (384 k-points, light settings) on 4 vCPUs (Intel Xeon), summing to 4.0 min.", "Our DFT code, r²SCAN single point, 17 runs (spin-polarised): from 10 s (8 atoms, 720 k-points) to 31 s (16 atoms, 192 k-points, light settings) on 16 vCPUs, summing to 5.7 min.", "Our DFT code, r²SCAN relaxation, 6 runs (spin-polarised): from 9 s (8 atoms, 320 k-points, 5 steps) to 43 s (16 atoms, 150 k-points, 5 steps) on 16 vCPUs, summing to 1.9 min.", "Our DFT code, r²SCAN single point with band energies (8 atoms, 720 k-points, bands at 296 k-points, spin-polarised): 32 s on 16 vCPUs (Intel Xeon).", "Our DFT code, r²SCAN single point with density of states (8 atoms, 144 k-points, 1,152-point k-mesh for the density of states, spin-polarised): 20 s on 16 vCPUs (Intel Xeon).", "Our DFT code, r²SCAN+SOC single point with density of states (8 atoms, 144 k-points, 1,152-point k-mesh for the density of states): 37 s on 16 vCPUs (Intel Xeon).", "Together these used 2.7 vCPU-hours."]}}